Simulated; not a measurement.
{"formula": "Ca3Si2O7", "space_group": "Ima2", "property": "quasiparticle band gap", "method": {"name": "G₀W₀ from r²SCAN, without phonons or spin–orbit coupling", "program": "dft", "known_error": "In our tests on 11 crystals to which it gave over 7 eV, G₀W₀ from r²SCAN missed the measured band gap by 0.45 eV on average and by up to 0.9, and was too wide in all five oxides and too narrow in three of four fluorides."}, "notes": ["Excitons absorb light below this gap: by some tens of meV in a covalent semiconductor, by up to several tenths of an eV in an oxide, and by 1 to 4 eV where molecular ions or separate groups, such as NO₂⁻ or VO₄³⁻, hold them.", "The DFT code gives the quasiparticle levels, and our own scripts extrapolate them in plane waves and k-points and interpolate them onto a denser mesh of k-points.", "Coordinates of k are in the reciprocal axes of the conventional cell."], "caution": "Some of these results are doubtful; see the notes after them.", "structure": {"cell": {"a": 21.97, "b": 5.084, "c": 11.436}, "sites": [["Ca", "4a", 0, 0, 0], ["Ca", "4b", 0.25, 0.0011, 0.2984], ["Ca", "8c", 0.1043, 0.5031, 0.23], ["Ca", "8c", 0.1682, 0.5032, 0.5231], ["Si", "4a", 0, 0, 0.2527], ["Si", "4b", 0.25, 0.5728, 0.1092], ["Si", "8c", 0.1004, 0.0588, 0.4204], ["O", "4b", 0.25, 0.2473, 0.6095], ["O", "4b", 0.25, 0.7078, 0.9779], ["O", "8c", 0.041, 0.1878, 0.3429], ["O", "8c", 0.0419, 0.6788, 0.6716], ["O", "8c", 0.0917, 0.1931, 0.5476], ["O", "8c", 0.0962, 0.7426, 0.4156], ["O", "8c", 0.1589, 0.1983, 0.3584], ["O", "8c", 0.1912, 0.7032, 0.176]], "relaxed_in": "r²SCAN", "starting_structure": "a measured one from the Crystallography Open Database"}, "values": {"band_gap_eV": 7.75, "gap_type": "indirect, but nearly direct", "valence_top_at": "near k = (0, 0.26, 0)", "conduction_bottom_at": "Γ", "least_direct_gap_eV": 7.81, "least_direct_gap_at": "Γ", "numerical_error_eV": 0.09, "quasiparticle_weight_at_valence_top": 0.8, "quasiparticle_weight_at_conduction_bottom": 0.87, "gap_between_the_same_states_in_r²SCAN_eV": 5.36, "gap_between_the_same_states_with_bare_exchange_eV": 14.8}, "ground_state": {"method": "r²SCAN", "program": "dft", "energy_above_hull_meV_per_atom": 1, "band_gap_eV": 5.36, "magnetic_order": "none"}, "notes_on_the_results": {"notes": ["Those differ slightly, which adds to the error of any difference between the runs, and can by itself fail a check.", "Other k-points, in another valley or along a flat band, lie so near an edge in energy that whether the gap is direct is too close to tell. Taken at face value, the valence band is 0.02 eV lower at the zone-boundary point k = (0, 0.5, 0.5) than at a point near k = (0, 0.26, 0).", "On 9 k-points, with the screening and the empty bands cut off at 100 eV, G₀W₀'s gap is an unconverged 7.16 eV. Extrapolating the mesh, from 3 and 9 points, changes that by −0.01 eV. Extrapolating the basis, by runs with harder PAW files and cutoffs of up to 260 eV on a coarser mesh, and by a remainder that is fitted to higher cutoffs in small cells, changes it by +0.60 eV. An edge lies between the mesh's points, where the correction is interpolated. The numerical error is about ±0.09 eV, mostly from the basis.", "Leaving out phonons usually makes so wide a gap wider than the real one, but G₀W₀ itself can fall short here, and the two errors then partly cancel: against measured gaps with the phonons' narrowing removed, G₀W₀ from r²SCAN was 0.3 eV too narrow in MgO and 0.9 in LiF."]}, "run_times": {"this_property": ["G₀W₀@r²SCAN quasiparticle energies with their ground state, 2 runs (48 atoms, 1,610 bands, 100 eV screening cutoff): 48 s (3 k-points) and 2.0 min (9 k-points) on 16 vCPUs (AMD EPYC).", "G₀W₀@r²SCAN quasiparticle energies with their ground state (48 atoms, 3 k-points, 1,720 bands, 105 eV screening cutoff): 12 min on 16 vCPUs (AMD EPYC).", "G₀W₀@r²SCAN quasiparticle energies with their ground state, 2 runs (48 atoms, 3 k-points): 22 min (3,234 bands, 165 eV screening cutoff) and 69 min (6,240 bands, 260 eV screening cutoff) on 60 vCPUs.", "r²SCAN single point with band energies (48 atoms, 24 k-points, bands at 3 k-points): 11 s on 16 vCPUs (AMD EPYC).", "Together these used 95 vCPU-hours."]}}